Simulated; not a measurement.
{"formula": "Cs2KAlSb2", "space_group": "Ibam", "property": "orbital make-up of the electronic states", "method": {"name": "r²SCAN+rVV10, with Löwdin's projections of the states", "program": "our DFT code", "known_error": "In our tests on 61 crystals, our DFT code and VASP agreed within 0.05 eV on a centre and 1 point on a share nine times in ten, but another choice of orbitals often changes a share by 10 to 60% of itself, and typically moves a centre by 0.1 eV, or by 0.3 for an early metal's d and 0.7 for a metal's p."}, "notes": ["Our DFT code projects the states on free atoms' orbitals, made orthogonal by Löwdin's method, and our own script averages over energy, so counts and shares are approximate.", "A shell's centre is the mean energy of the middle 80% of its filled states, over all its element's atoms, and its marks are the means around their 10% and 90% points. Its count includes its share of the bonds, so a formally empty shell has one too.", "Energies are from the valence-band top, and states are counted down to −17 eV. A shell may have gaps between its marks, so its centre is a mean and needn't be a level. Weight in a distant band can pull a mark far out, and the centre too.", "The shares of the highest filled and the lowest empty state are means over any states that are degenerate with them. Those within 0.3 eV can differ, since a flatter band nearby can outweigh that state.", "The empty d shell of Cs isn't projected on, so the other atoms' shares take in part of that weight.", "These states are calculated without spin–orbit coupling, which would split Cs 5p and Sb 5p.", "The remaining notes are on the crystal's structure and ground state.", "The gap in r²SCAN+rVV10 is typically 20 to 30% too narrow, by our tests."], "caution": "Some of these results are doubtful; see the notes after them.", "values": {"filled_shells": {"Cs 5p": {"electrons_per_atom": 6.0, "centre_eV": -9.72, "lower_mark_eV": -10.0, "upper_mark_eV": -9.3}, "K 3p": {"electrons_per_atom": 6.0, "centre_eV": -14.82, "lower_mark_eV": -15.0, "upper_mark_eV": -14.7}, "Al 3p": {"electrons_per_atom": 2.0, "centre_eV": null, "lower_mark_eV": null, "upper_mark_eV": -1.0}, "Sb 5s": {"electrons_per_atom": 1.6, "centre_eV": -8.19, "lower_mark_eV": -9.6, "upper_mark_eV": -5.3}, "Sb 5p": {"electrons_per_atom": 4.3, "centre_eV": -1.23, "lower_mark_eV": -3.5, "upper_mark_eV": -0.3}}, "shares_within_0.3_eV_of_the_valence_band_top_percent": {"Sb 5p": 91, "Al 3p": 1, "the rest": 8}, "shares_within_0.3_eV_of_the_conduction_band_bottom_percent": {"Sb 5p": 16, "Al 3p": 5, "Sb 5s": 2, "the rest": 77}, "shares_of_the_highest_filled_state_percent": {"Sb 5p": 95, "the rest": 5}, "shares_of_the_lowest_empty_state_percent": {"Sb 5p": 10, "Al 3p": 9, "Sb 5s": 4, "the rest": 77}}, "structure": {"cell": {"a": 7.977, "b": 16.499, "c": 7.288}, "sites": [["Cs", "8j", 0.2525, 0.3278, 0], ["K", "4a", 0, 0, 0.25], ["Al", "4b", 0.5, 0, 0.25], ["Sb", "8j", 0.1839, 0.589, 0]], "relaxed_in": "r²SCAN+rVV10", "starting_structure": "a calculated one from the Open Quantum Materials Database"}, "ground_state": {"method": "r²SCAN+rVV10", "program": "our DFT code", "energy_above_hull_meV_per_atom": 0, "magnetic_order": "none"}, "notes_on_the_results": {"notes": ["Part of Al 3p lies far down, among the s bands, which pull its lower mark down to −8.9 eV, and can pull its centre too, which comes out at −3.52 eV, so neither is given as a value.", "The highest energy at which Cs 5p holds most of the states is −9.53 eV, and the next band begins 0.40 eV above that. The highest energy at which K 3p holds most of the states is −14.63 eV, and the next band begins 4.40 eV above that.", "The rest of the states lies in shells that aren't named, such as most elements' outer s, or in no orbital, as between the atoms. At the conduction-band bottom it is so large that the named shells are a poor description. Most metals' empty p shells aren't projected on, so their neighbours' counts and shares take in part of that weight."]}, "run_times": {"this_property": ["Our DFT code, r²SCAN+rVV10 single point with density of states (12 atoms, 4×4×4 k-mesh, 9×9×9 k-mesh for the density of states): 40 s on 16 vCPUs (Intel Xeon)."]}}